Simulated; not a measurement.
{"material": "bilayer Na₂Sn(OH)₆", "family": "bilayers of layered halides, oxides and other crystals", "design": {"layer": "Na2Sn(OH)6"}, "joint": "bilayer Na₂Sn(OH)₆", "method": "Two layers in vacuum, at 0 K, with their atoms and lattice relaxed in r²SCAN+rVV10 (PAW, 500 eV, and 700 eV for the lattice). They are also pressed up to 1.2 Å closer and relaxed again, and the lower minimum is kept. Stiffnesses are those between the layers' centres of mass, with each plane of atoms free to move as a whole, and that for shear is the mean of two directions. The parted layers keep the joint's lattice. Where a crystal has two unlike gaps that alternate, only one is calculated. Band gaps are found on a k-mesh, where any spin–orbit shift is r²SCAN's, and any shift to HSE06 is interpolated from a mesh that may be coarser. Energies and forces have no spin–orbit coupling or dipole correction. No other stacking, magnetic order or charge-density wave is sought.", "check_against_measurements": {"summary": "The gap was compared with those of 43 bulk crystals (Crystallography Open Database), 36 of them with halogens outermost. On the 40 that gave a value it was 0.02 Å too wide on average, and 0.11 Å off in a change between two of them, against 1.0 Å for predicting none. Only three had gaps under 2 Å, which came out about 0.16 Å too narrow, and without them the error is 0.09 Å against 0.46. All but one had at most 8 atoms in a layer's cell, as only half of the list does. The comparison leaves out hydroxides, which are unchecked, and five layers with pnictogens outermost that had been compared earlier, one of which was 1.1 Å wider than its bulk crystal. The stiffnesses were compared with 13 crystals' each, nearly all from a bulk crystal's elastic constants or vibrations, which needn't be a bilayer's. A change in the shear stiffness was off by a factor of 2.3, against 2.7 for predicting none, and one in the normal stiffness by a factor of 2.6, which is no better than predicting none. Without that same pnictogen the factors are 1.5 and 1.9. The work of separation is unchecked.", "properties": {"gap between the layers": {"bar": "met", "least_change_taken_as_resolved": "0.35 Å"}}, "failed": {"normal stiffness": "an error in a change of 0.96 in the logarithm, against a bar of 0.25 and 0.88 for predicting no change"}}, "start": "The layers began as they lie in a measured crystal, of space group 148 (the Crystallography Open Database's entry 1526467; Jacobs and Stahl, Zeitschrift für anorganische und allgemeine Chemie 626, 1863, 2000). Their gap began at 1.07 Å. Once relaxed, they were pressed 1.2 Å closer and relaxed again, which led to the same energy, within 0.002 J/m².", "spins": "The calculation has no spin polarisation.", "k_mesh": [11, 11], "values": {"normal_stiffness_GPa_per_nm": 124.8, "breathing_mode_per_cm": 68.4, "breathing_mode_share_of_rigid_motion": 0.99, "shear_stiffness_GPa_per_nm": 99.2, "shear_modes_per_cm": [60.9, 60.9], "gap_between_outermost_nuclei_angstrom": 0.736, "nearest_atoms": "H–H", "nearest_distance_angstrom": 1.95, "work_of_separation_J_per_m2": 0.425, "rigid_pull_angstrom_and_J_per_m2": [[-0.359, 0.1326], [-0.179, 0.027], [0.001, 0.0], [0.181, 0.0184], [0.361, 0.0601], [0.541, 0.1116], [0.721, 0.1647], [0.901, 0.2147], [1.081, 0.2595]], "one_layer_as_it_lies_in_the_joint": {"method": "HSE06 plus r²SCAN's spin–orbit shift", "band_gap_eV": 5.62}, "bilayer": {"method": "HSE06 plus r²SCAN's spin–orbit shift", "band_gap_eV": 5.61}}, "structure_before_relaxing": {"lattice_angstrom": [[5.951, 0.0, 0.0], [-2.9755, 5.1537, 0.0], [0.0, 0.0, 22.68]], "symbols": ["Na", "Na", "O", "Sn", "O", "O", "O", "O", "O", "H", "H", "H", "H", "H", "H", "Na", "Na", "O", "Sn", "O", "O", "O", "O", "O", "H", "H", "H", "H", "H", "H"], "positions_angstrom": [[0.0, 0.0, 8.959], [0.0, 3.436, 8.991], [3.825, 0.214, 7.832], [2.976, 1.718, 8.975], [2.097, 0.23, 10.117], [4.703, 1.701, 10.117], [2.126, 3.222, 10.117], [3.854, 3.206, 7.832], [1.248, 1.734, 7.832], [3.719, 0.223, 7.144], [2.053, 0.326, 10.805], [4.642, 1.615, 10.805], [2.232, 3.212, 10.805], [3.898, 3.109, 7.144], [1.309, 1.821, 7.144], [2.976, 1.718, 13.689], [0.0, 0.0, 13.721], [0.85, 1.931, 12.563], [0.0, 3.436, 13.705], [-0.878, 1.948, 14.848], [1.728, 3.419, 14.848], [-0.85, 4.94, 14.848], [0.878, 4.924, 12.563], [-1.728, 3.452, 12.563], [0.744, 1.941, 11.875], [-0.922, 2.044, 15.536], [1.666, 3.333, 15.536], [-0.744, 4.93, 15.536], [0.922, 4.827, 11.875], [-1.666, 3.539, 11.875]], "layer": [0, 0, 0, 0, 0, 0, 0, 0, 0, 0, 0, 0, 0, 0, 0, 1, 1, 1, 1, 1, 1, 1, 1, 1, 1, 1, 1, 1, 1, 1]}, "structure": {"lattice_angstrom": [[5.8435, 0.0, 0.0], [-2.9218, 5.0607, 0.0], [0.0, 0.0, 22.68]], "symbols": ["Na", "Na", "O", "Sn", "O", "O", "O", "O", "O", "H", "H", "H", "H", "H", "H", "Na", "Na", "O", "Sn", "O", "O", "O", "O", "O", "H", "H", "H", "H", "H", "H"], "positions_angstrom": [[0.0, 0.0, 8.724], [0.0, 3.374, 9.325], [3.654, 0.125, 7.893], [2.922, 1.687, 9.028], [1.916, 0.287, 10.171], [4.637, 1.516, 10.171], [2.213, 3.258, 10.171], [3.908, 3.102, 7.893], [1.203, 1.834, 7.893], [3.06, -0.01, 7.149], [1.636, 0.757, 10.972], [4.369, 1.038, 10.972], [2.759, 3.265, 10.972], [4.322, 2.655, 7.149], [1.383, 2.416, 7.149], [2.922, 1.687, 13.354], [0.0, 0.0, 13.955], [0.709, 1.803, 12.508], [0.0, 3.374, 13.651], [-0.986, 1.959, 14.786], [1.719, 3.227, 14.786], [-0.732, 4.936, 14.786], [1.006, 4.773, 12.508], [-1.715, 3.545, 12.508], [0.162, 1.796, 11.707], [-1.401, 2.405, 15.53], [1.539, 2.645, 15.53], [-0.139, 5.071, 15.53], [1.285, 4.303, 11.707], [-1.448, 4.022, 11.707]], "layer": [0, 0, 0, 0, 0, 0, 0, 0, 0, 0, 0, 0, 0, 0, 0, 1, 1, 1, 1, 1, 1, 1, 1, 1, 1, 1, 1, 1, 1, 1]}, "run_times": ["r²SCAN+rVV10 relaxation of the lattice in the DFT code, 3 runs (30 atoms): 30 to 472 s each on 16 vCPUs (AMD EPYC).", "r²SCAN+rVV10 relaxation, 3 runs (15 to 30 atoms): 21 to 130 s each on 16 vCPUs (AMD EPYC).", "r²SCAN+rVV10 single points, 16 runs (30 atoms): 49 to 282 s each on 16 vCPUs (AMD EPYC).", "r²SCAN+rVV10 band edges, 4 runs (15 to 30 atoms): 10 to 27 s each on 16 vCPUs (AMD EPYC, Intel Xeon).", "r²SCAN spin–orbit band edges, 2 runs (15 to 30 atoms): 34 to 89 s each on 60 vCPUs (AMD EPYC).", "HSE06 band edges, 2 runs (15 to 30 atoms): 111 to 177 s each on 16 vCPUs (AMD EPYC, Intel Xeon)."]}